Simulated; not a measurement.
{"formula": "Hf2NbSi2", "space_group": "P4/mbm", "property": "surface energy and work function", "of": {"face": "(1 0 0)", "termination": "half a plane of Nb, with Si at 0.85 Å beneath it as cut"}, "method": {"name": "r²SCAN on a slab", "program": "dft", "known_error": "In our r²SCAN tests, work functions were 0.2 eV too low on average and up to 0.7 (37 faces of 16 crystals), and five elements' mean surface energies within 21% of measurement; compounds' are untested."}, "notes": ["The surface stress is rough: in our test on one face of a metal, it went from 0.8 to 1.9 N/m with the mesh and the thickness.", "The cut leaves half of one plane on each side, and a face that ends in a whole plane can have very different values.", "The slab is bare and stoichiometric. A learned potential (PET-OMat) chose its cut and starting positions, from which r²SCAN relaxed it. A reconstruction may have been missed, and no other thickness was tried.", "The values leave out spin–orbit coupling."], "structure": {"cell": {"a": 6.818, "c": 3.707}, "sites": [["Hf", "4g", 0.1755, 0.6755, 0], ["Nb", "2b", 0, 0, 0.5], ["Si", "4h", 0.3752, 0.8752, 0.5]], "relaxed_in": "r²SCAN", "starting_structure": "a calculated one from the Open Quantum Materials Database", "slab": {"atoms": 40, "thickness_A": 13.6, "surface_cell": {"a": 3.71, "b": 13.64, "gamma": 90.0}}}, "values": {"surface_energy_J_per_m2": 2.56, "work_function_eV": 3.98, "tensile_surface_stress_averaged_over_directions_N_per_m": 1.7, "outer_atoms_move_out_from_slab_middle_A": {"Nb": -0.19}}, "ground_state": {"method": "r²SCAN", "program": "dft", "energy_above_hull_meV_per_atom": 0, "magnetic_order": "none"}, "notes_on_the_results": {"notes": ["The cut breaks 15.8 Hf–Nb (3.12 Å), 15.8 Hf–Si (2.78 Å), 11.9 Hf–Hf (3.38 to 3.56 Å), 7.9 Nb–Si (2.70 Å) and 4.0 Si–Si (2.41 Å) bonds per nm², for the two new faces together.", "Another cut of this face gives 2.58 J/m², as the mean of its two sides."]}, "run_times": {"this_property": ["The learned potential PET-OMat, first guess at the structure, which DFT may not use (10 atoms): 7 s on 4 vCPUs (Intel Xeon).", "The learned potential PET-OMat, screening and relaxations of candidate slabs, 4 runs (at most 112 atoms): from 44 s (1 face) to 1.8 min (11 faces) on 16 vCPUs, summing to 4.3 min.", "r²SCAN relaxation in a fixed cell, 5 runs (cell with vacuum): from 49 s (20 atoms, 60 k-points, 5 steps) to 2.8 min (50 atoms, 24 k-points, 6 steps) on 16 vCPUs (Intel Xeon), summing to 8.4 min.", "r²SCAN single point, 9 runs: from 12 s (10 atoms, 1,200 k-points) to 3.7 min (50 atoms, 48 k-points, cell with vacuum) on 16 vCPUs, summing to 15 min.", "r²SCAN single point (10 atoms, 1,248 k-points): 2.5 min on 4 vCPUs (Intel Xeon Platinum 8223CL).", "Together these used 7.4 vCPU-hours.", "These runs were for 5 cuts of its faces together."]}}